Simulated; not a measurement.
{"formula": "Ni2Si0.625Ge0.375O4", "space_group": "Fd-3m", "property": "random alloy", "of": {"alloy": "Ni2Si1-xGexO4", "x": 0.375}, "method": {"name": "r²SCAN+U (U = 2.4 eV on Ni) on a special quasirandom cell of 112 atoms, at 0 K and without the entropy of mixing; the gap is HSE06's without spin–orbit coupling, from that cell's highest filled level to its lowest empty one", "program": "The DFT code, and icet 4.0 for the arrangement", "known_error": "In our tests on 44 magnetic insulators of 3d metals, HSE06 missed the measured gap, mostly an edge of absorption, by 0.7 eV on average, and was usually too wide."}, "notes": ["The gap is that of one small arrangement, whose outermost levels may lie on a few atoms, so it can differ in a larger cell.", "In our tests two codes' mixing energies differed by up to 1.3 meV per atom, which here would be 0.04 eV in the interaction parameter.", "r²SCAN+U can choose the wrong magnetic order for an end member, or give one to a crystal that really has none.", "The distances are means over each shared site's 4 nearest atoms."], "structure": {"origin_choice": 2, "cell": {"a": 8.126}, "sites": [["Ni", "16c", 0, 0, 0], [{"Si": 0.625, "Ge": 0.375}, "8b", 0.375, 0.375, 0.375], ["O", "32e", 0.2541, 0.2541, 0.2541]], "relaxed_in": "r²SCAN+U", "starting_structure": "one between the relaxed Ni2SiO4 and Ni2GeO4, both begun in the structure of Ni2SiO4, which is a measured one from the Crystallography Open Database"}, "values": {"band_gap_eV": 4.61, "mixing_energy_meV_per_atom": 1.9, "interaction_parameter_eV_per_shared_site": 0.058, "formation_energy_eV_per_atom": -1.874, "net_spin_moment_μB_per_atom": 0.0, "mean_sizes_of_spin_moments_in_atomic_spheres_μB": {"Ni": 1.7, "O": 0.07}, "density_g_per_cm3": 5.6, "volume_Å3_per_atom": 9.58, "volume_above_vegards_law_percent": 0.0, "mean_nearest_neighbour_distances_Å": {"Si–O": 1.66, "Ge–O": 1.77}}, "ground_state": {"method": "r²SCAN+U", "program": "dft", "energy_above_hull_meV_per_atom": 2}, "notes_on_the_results": {"notes": ["The cell's spins were started in the antiferromagnetic order that was found for Ni2SiO4. No other start was tried, so a lower state may exist, and a real alloy's spins may be disordered. The mixing energy is taken from each end member's own lowest state, which for Ni2GeO4 is antiferromagnetic.", "The structure is the supercell's average, in Ni2SiO4's symmetry, and the atoms lie up to 0.08 Å from its sites. A learned potential took the relaxation's first steps, and DFT finished it.", "The formation energy is relative to Ni's fitted energy, diamond Ge, diamond Si and O₂'s fitted energy."]}, "run_times": {"this_property": ["r²SCAN+U single point, 11 runs: from 3 s (14 atoms, 4×4×4 k-mesh, light settings) to 70 s (28 atoms, 216 k-points, spin-polarised) on 4 vCPUs, summing to 2.9 min.", "r²SCAN+U relaxation (14 atoms, 4×4×4 k-mesh, spin-polarised, 5 steps): 9 s on 4 vCPUs (Intel Xeon 6975P-C).", "r²SCAN+U single point with band energies (28 atoms, 216 k-points, bands at 43 k-points, spin-polarised): 48 s on 16 vCPUs (AMD EPYC).", "r²SCAN+U single point with band energies (28 atoms, 216 k-points, bands at 6 k-points, spin-polarised): 56 s on 4 vCPUs (Intel Xeon 6975P-C).", "The learned potential PET-OMat, first guess at the structure, which DFT may not use (14 atoms): 9 s on 4 vCPUs (AMD EPYC).", "r²SCAN+U single point, 9 runs: from 5 s (14 atoms, 4×4×4 k-mesh, light settings) to 20 s (28 atoms, 32 k-points, spin-polarised, light settings) on 4 vCPUs (AMD EPYC), summing to 1.7 min.", "r²SCAN+U single point, 2 runs (spin-polarised): 21 s (28 atoms, 216 k-points) and 6.7 min (112 atoms, 48 k-points) on 16 vCPUs (AMD EPYC).", "r²SCAN+U relaxation (14 atoms, 4×4×4 k-mesh, spin-polarised, 5 steps): 12 s on 4 vCPUs (AMD EPYC).", "r²SCAN+U relaxation (112 atoms, 12 k-points, spin-polarised, 4 steps): 2.9 min on 16 vCPUs (AMD EPYC).", "r²SCAN+U single point with band energies, 5 runs (spin-polarised): from 18 s (28 atoms, 216 k-points, bands at 6 k-points) to 11 min (112 atoms, 48 k-points, bands at 39 k-points) on 16 vCPUs (AMD EPYC), summing to 30 min.", "The learned potential PET-OMat, relaxations of the shaken end members, with the choice of their supercell (112 atoms): 47 s on 4 vCPUs (AMD EPYC).", "icet and the learned potential PET-OMat, search for a special quasirandom structure, and its relaxation to start DFT from (112 atoms): 26 s on 4 vCPUs (Intel Xeon).", "HSE06 single point (112 atoms, 4 k-points, spin-polarised): 2.5 min on 32 vCPUs (AMD EPYC).", "Together these used 13 vCPU-hours.", "Its runs, timed or not, include those on its pure end members."]}}